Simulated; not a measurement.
{"formula": "Cs2LiScI6", "space_group": "P-3m1", "property": "band gap under pressure", "method": {"name": "r²SCAN+rVV10, from cells of slightly less and more volume with the shape and atoms relaxed, at 0 K", "program": "dft", "known_error": "In our tests of r²SCAN on nine mostly stiff crystals without moments, the gap's dE/d ln V was on average 1.0 eV from the measured one and its dE/dP 7 meV per GPa, though a soft crystal's error per GPa can be many times that."}, "notes": ["The slopes leave out spin–orbit coupling, which can change them.", "The remaining notes are on the crystal's structure and ground state.", "The gap of a halide in r²SCAN+rVV10 is typically 25 to 35% too narrow, by our tests."], "structure": {"cell": {"a": 8.154, "c": 6.892}, "sites": [["Cs", "2d", "1/3", "2/3", 0.2553], ["Li", "1a", 0, 0, 0], ["Sc", "1b", 0, 0, 0.5], ["I", "6i", 0.166, 0.834, 0.7437]], "relaxed_in": "r²SCAN+rVV10", "starting_structure": "a calculated one from the Materials Cloud three-dimensional crystals database, as copied in the data set Massive Atomic Diversity"}, "values": {"gap_slope_with_pressure_meV_per_GPa": -77.3, "gap_slope_with_log_volume_eV": 1.1, "least_direct_gap_slope_with_log_volume_eV": 1.1, "hydrostatic_bulk_modulus_GPa": 14.2}, "ground_state": {"method": "r²SCAN+rVV10", "program": "dft", "energy_above_hull_meV_per_atom": 0, "band_gap_eV": 2.48, "band_gap_with_spin_orbit_eV": 2.39, "magnetic_order": "none"}, "notes_on_the_results": {"notes": ["With 2% less and more volume (steps of 0.02 in ln V), and the shape and atoms relaxed, the pressure changes by +0.30 and −0.27 GPa, which is a bulk modulus of 14.2 GPa. Each 1% of volume changes a by 0.32% and c by 0.36%.", "The r²SCAN+rVV10 gap changes by −23 meV when squeezed and by +21 meV when stretched, so dE/d ln V is 1.10 eV and dE/dP is −77.3 meV per GPa.", "The gap stays direct, so the least direct gap has nearly the same slope."]}, "run_times": {"this_property": ["r²SCAN+rVV10 relaxation in a fixed cell, 5 runs (10 atoms, 150 k-points): from 7 s (1 step) to 16 s (3 steps) on 16 vCPUs (AMD EPYC), summing to 61 s.", "r²SCAN+rVV10 single point with band energies, 3 runs (10 atoms, 36 k-points, bands at 20 k-points): 16 s each on 4 vCPUs (AMD EPYC), summing to 48 s.", "Together these used 19 vCPU-minutes."]}}